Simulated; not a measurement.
{"series": "GaN with n Ca on cation sites and n Zr on cation sites, in a cell of 48 formula units, as a film at -2% strain", "what_changes": "the number n", "about": "These values are gathered from the members' own records, and the series may have further members that aren't given here. A pair of members is compared in the methods that have both. The methods disagree on it if two put it in opposite orders, each by more than any stated margin, and it's otherwise too close to tell if one is within that margin. Signs are counted likewise. A percentage is null where the mean size is within the margin. Agreement between methods doesn't show that they're right.", "quantities": [{"quantity": "the wurtzite phase's gap, in eV", "methods_and_checks": ["DFT, from structures that the learned potential PET-MAD proposed. Each semilocal functional has its own relaxations, and any other method is a single point on those of r²SCAN+rVV10. A film is a bulk cell, strained from its own composition's stress-free wurtzite phase. The gap counts a defect's level. The nearest checks against measurements follow. The HSE06 gap, against AlScN, AlBN, AlYN and ZnMgO films: 12% off on 13 values (mark 10%); the changes are 39% off; 7 of 8 go the right way. This missed our marks."], "members": [{"member": "n = 0 (Ga48N48)", "r²SCAN+rVV10": 2.44, "r²SCAN": 2.43, "PBEsol": 1.95, "LDA": 2.18, "HSE06": 3.35, "G₀W₀@r²SCAN": 3.72}, {"member": "n = 4 (Ga40Ca4Zr4N48)", "r²SCAN+rVV10": 2.16, "r²SCAN": 2.16, "PBEsol": 1.71, "LDA": 1.9, "HSE06": 3.04}, {"member": "n = 8 (Ga32Ca8Zr8N48)", "r²SCAN+rVV10": 1.78, "r²SCAN": 1.78, "PBEsol": 1.39, "LDA": 1.52, "HSE06": 2.56}], "agreement": {"margin": 0.03, "all methods": {"on_each_member's_sign": {"agree": 3, "disagree": 0}, "on_each_pair's_order": {"agree": 3, "disagree": 0}}, "r²SCAN against r²SCAN+rVV10": {"on_each_member's_sign": {"agree": 3, "disagree": 0}, "on_each_pair's_order": {"agree": 3, "disagree": 0}, "mean_difference": -0.00333, "mean_absolute_difference_as_percent_of_the_mean_size": 0.2, "mean_absolute_difference_in_changes_between_members_as_percent_of_their_mean_size": 1.5}, "PBEsol against r²SCAN+rVV10": {"on_each_member's_sign": {"agree": 3, "disagree": 0}, "on_each_pair's_order": {"agree": 3, "disagree": 0}, "mean_difference": -0.443, "mean_absolute_difference_as_percent_of_the_mean_size": 20.8, "mean_absolute_difference_in_changes_between_members_as_percent_of_their_mean_size": 15.2}, "LDA against r²SCAN+rVV10": {"on_each_member's_sign": {"agree": 3, "disagree": 0}, "on_each_pair's_order": {"agree": 3, "disagree": 0}, "mean_difference": -0.26, "mean_absolute_difference_as_percent_of_the_mean_size": 12.2, "mean_absolute_difference_in_changes_between_members_as_percent_of_their_mean_size": 0.0}, "HSE06 against r²SCAN+rVV10": {"on_each_member's_sign": {"agree": 3, "disagree": 0}, "on_each_pair's_order": {"agree": 3, "disagree": 0}, "mean_difference": 0.857, "mean_absolute_difference_as_percent_of_the_mean_size": 40.3, "mean_absolute_difference_in_changes_between_members_as_percent_of_their_mean_size": 19.7}}}, {"quantity": "the barrier to uniform reversal by the layered hexagonal structure, in meV per formula unit", "methods_and_checks": ["DFT, from structures that the learned potential PET-MAD proposed. Each semilocal functional has its own relaxations, and any other method is a single point on those of r²SCAN+rVV10. A film is a bulk cell, strained from its own composition's stress-free wurtzite phase. A barrier is its top over the starting state, so it leaves out the larger climb from any lower structure on the way. Barriers have no measured values. The nearest checks against measurements follow, for r²SCAN+rVV10. The steepest slope of a uniform reversal's energy against its polarisation, in stress-free cells, against alloy films' coercive fields: 4.0 times as large on 9 values (mark 50%). This missed our marks. In clamped AlScN it's 6 times. Films switch by nuclei and moving walls. That slope's relative changes, against those of coercive fields: the changes are 39% off; 12 of 14 go the right way. This met our marks."], "members": [{"member": "n = 0 (Ga48N48)", "r²SCAN+rVV10": 705.4, "r²SCAN": 683.9, "PBEsol": 672.4, "LDA": 710.8, "HSE06": 693.9, "RPA@r²SCAN": 721.7}, {"member": "n = 4 (Ga40Ca4Zr4N48)", "r²SCAN+rVV10": 532.1, "r²SCAN": 514.8, "PBEsol": 502.0, "LDA": 528.3, "HSE06": 524.3}, {"member": "n = 8 (Ga32Ca8Zr8N48)", "r²SCAN+rVV10": 407.3, "r²SCAN": 397.7, "PBEsol": 384.5, "LDA": 400.5, "HSE06": 405.0}], "agreement": {"margin": 2.0, "all methods": {"on_each_member's_sign": {"agree": 3, "disagree": 0}, "on_each_pair's_order": {"agree": 3, "disagree": 0}}, "r²SCAN against r²SCAN+rVV10": {"on_each_member's_sign": {"agree": 3, "disagree": 0}, "on_each_pair's_order": {"agree": 3, "disagree": 0}, "mean_difference": -16.1, "mean_absolute_difference_as_percent_of_the_mean_size": 2.9, "mean_absolute_difference_in_changes_between_members_as_percent_of_their_mean_size": 4.0}, "PBEsol against r²SCAN+rVV10": {"on_each_member's_sign": {"agree": 3, "disagree": 0}, "on_each_pair's_order": {"agree": 3, "disagree": 0}, "mean_difference": -28.6, "mean_absolute_difference_as_percent_of_the_mean_size": 5.2, "mean_absolute_difference_in_changes_between_members_as_percent_of_their_mean_size": 3.4}, "LDA against r²SCAN+rVV10": {"on_each_member's_sign": {"agree": 3, "disagree": 0}, "on_each_pair's_order": {"agree": 3, "disagree": 0}, "mean_difference": -1.73, "mean_absolute_difference_as_percent_of_the_mean_size": 1.0, "mean_absolute_difference_in_changes_between_members_as_percent_of_their_mean_size": 4.1}, "HSE06 against r²SCAN+rVV10": {"on_each_member's_sign": {"agree": 3, "disagree": 0}, "on_each_pair's_order": {"agree": 3, "disagree": 0}, "mean_difference": -7.2, "mean_absolute_difference_as_percent_of_the_mean_size": 1.3, "mean_absolute_difference_in_changes_between_members_as_percent_of_their_mean_size": 3.1}}}, {"quantity": "the barrier on the lowest free path found, in meV per formula unit", "methods_and_checks": ["DFT, from structures that the learned potential PET-MAD proposed. Each semilocal functional has its own relaxations, and any other method is a single point on those of r²SCAN+rVV10. A film is a bulk cell, strained from its own composition's stress-free wurtzite phase. A barrier is its top over the starting state, so it leaves out the larger climb from any lower structure on the way. On a free path the rows of atoms needn't reverse in step, so its barrier depends on the cell's size. The main method is r²SCAN+rVV10. The other methods have only the saddle that is highest in the main one. Barriers have no measured values. The nearest checks against measurements follow, for r²SCAN+rVV10. The steepest slope of a uniform reversal's energy against its polarisation, in stress-free cells, against alloy films' coercive fields: 4.0 times as large on 9 values (mark 50%). This missed our marks. In clamped AlScN it's 6 times. Films switch by nuclei and moving walls. That slope's relative changes, against those of coercive fields: the changes are 39% off; 12 of 14 go the right way. This met our marks."], "members": [{"member": "n = 0 (Ga48N48)", "r²SCAN+rVV10": 141.5, "r²SCAN": 133.8, "PBEsol": 132.8, "LDA": 142.3, "HSE06": 131.4}, {"member": "n = 4 (Ga40Ca4Zr4N48)", "r²SCAN+rVV10": 102.8, "r²SCAN": 97.3, "PBEsol": 96.0, "LDA": 102.2, "HSE06": 95.0}, {"member": "n = 8 (Ga32Ca8Zr8N48)", "r²SCAN+rVV10": 65.5, "r²SCAN": 60.7, "PBEsol": 62.6, "LDA": 67.1, "HSE06": 57.7}], "agreement": {"margin": 2.0, "all methods": {"on_each_member's_sign": {"agree": 3, "disagree": 0}, "on_each_pair's_order": {"agree": 3, "disagree": 0}}, "r²SCAN against r²SCAN+rVV10": {"on_each_member's_sign": {"agree": 3, "disagree": 0}, "on_each_pair's_order": {"agree": 3, "disagree": 0}, "mean_difference": -6.0, "mean_absolute_difference_as_percent_of_the_mean_size": 5.8, "mean_absolute_difference_in_changes_between_members_as_percent_of_their_mean_size": 3.8}, "PBEsol against r²SCAN+rVV10": {"on_each_member's_sign": {"agree": 3, "disagree": 0}, "on_each_pair's_order": {"agree": 3, "disagree": 0}, "mean_difference": -6.13, "mean_absolute_difference_as_percent_of_the_mean_size": 5.9, "mean_absolute_difference_in_changes_between_members_as_percent_of_their_mean_size": 7.6}, "LDA against r²SCAN+rVV10": {"on_each_member's_sign": {"agree": 3, "disagree": 0}, "on_each_pair's_order": {"agree": 3, "disagree": 0}, "mean_difference": 0.6, "mean_absolute_difference_as_percent_of_the_mean_size": 1.0, "mean_absolute_difference_in_changes_between_members_as_percent_of_their_mean_size": 2.9}, "HSE06 against r²SCAN+rVV10": {"on_each_member's_sign": {"agree": 3, "disagree": 0}, "on_each_pair's_order": {"agree": 3, "disagree": 0}, "mean_difference": -8.57, "mean_absolute_difference_as_percent_of_the_mean_size": 8.3, "mean_absolute_difference_in_changes_between_members_as_percent_of_their_mean_size": 3.0}}}, {"quantity": "the polarisation that reverses by the layered hexagonal structure, in μC/cm²", "methods_and_checks": ["DFT, from structures that the learned potential PET-MAD proposed. Each semilocal functional has its own relaxations, and any other method is a single point on those of r²SCAN+rVV10. A film is a bulk cell, strained from its own composition's stress-free wurtzite phase. The nearest checks against measurements follow, for r²SCAN+rVV10. The polarisation, against the remanent one of AlScN, AlBN, AlYN, AlGdN, GaScN and ZnMgO films: 7% off on 15 values (mark 10%); the changes are 37% off; 6 of 6 go the right way. This met our marks."], "members": [{"member": "n = 0 (Ga48N48)", "r²SCAN+rVV10": 142.6, "r²SCAN": 142.0, "PBEsol": 141.9, "LDA": 145.2}, {"member": "n = 4 (Ga40Ca4Zr4N48)", "r²SCAN+rVV10": 132.2, "r²SCAN": 131.4, "PBEsol": 131.9, "LDA": 134.7}, {"member": "n = 8 (Ga32Ca8Zr8N48)", "r²SCAN+rVV10": 123.3, "r²SCAN": 122.7, "PBEsol": 123.3, "LDA": 125.6}], "agreement": {"margin": 0.3, "all methods": {"on_each_member's_sign": {"agree": 3, "disagree": 0}, "on_each_pair's_order": {"agree": 3, "disagree": 0}}, "r²SCAN against r²SCAN+rVV10": {"on_each_member's_sign": {"agree": 3, "disagree": 0}, "on_each_pair's_order": {"agree": 3, "disagree": 0}, "mean_difference": -0.667, "mean_absolute_difference_as_percent_of_the_mean_size": 0.5, "mean_absolute_difference_in_changes_between_members_as_percent_of_their_mean_size": 1.0}, "PBEsol against r²SCAN+rVV10": {"on_each_member's_sign": {"agree": 3, "disagree": 0}, "on_each_pair's_order": {"agree": 3, "disagree": 0}, "mean_difference": -0.333, "mean_absolute_difference_as_percent_of_the_mean_size": 0.3, "mean_absolute_difference_in_changes_between_members_as_percent_of_their_mean_size": 3.6}, "LDA against r²SCAN+rVV10": {"on_each_member's_sign": {"agree": 3, "disagree": 0}, "on_each_pair's_order": {"agree": 3, "disagree": 0}, "mean_difference": 2.47, "mean_absolute_difference_as_percent_of_the_mean_size": 1.9, "mean_absolute_difference_in_changes_between_members_as_percent_of_their_mean_size": 1.6}}}]}